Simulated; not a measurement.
{"formula": "Rb4Ge3B6O17", "space_group": "Cc", "property": "elastic stiffness", "method": {"name": "r²SCAN, from the stresses under strains of about 1% with the atoms relaxed, at 0 K", "program": "dft", "known_error": "In our tests of r²SCAN on semiconductors and insulators without moments, the bulk modulus was typically 6% from the measured one (167 crystals), and the shear modulus 4%, mostly too high (57)."}, "notes": ["The constants are the independent ones, in Voigt's notation, with x along a and y in the plane of a and b.", "The first three moduli are a polycrystal's, as Hill's means of Reuss's and Voigt's bounds, and they give the sound speeds and the Debye temperature. The hydrostatic bulk modulus is a single crystal's, in the limit of zero pressure. The minimum conductivity is Cahill's estimate of what vibrations alone would carry in the same solid fully disordered, at high temperature, and isn't the crystal's.", "An elastically stable crystal can still have unstable vibrations.", "The remaining notes are on the crystal's structure and ground state.", "The gap in r²SCAN is typically 20 to 30% too narrow, by our tests."], "values": {"bulk_modulus_GPa": 43.0, "shear_modulus_GPa": 29.1, "young_modulus_GPa": 71.3, "poisson_ratio": 0.22, "elastically_stable": true, "elastic_constants_GPa": {"C11": 96.3, "C12": 22.8, "C13": 7.5, "C22": 104, "C23": 20.3, "C33": 88.4, "C44": 20.8, "C55": 19.0, "C66": 34.5, "C15": -2.1, "C25": 3.5, "C35": 1.8, "C46": 1.8}, "density_g_per_cm3": 3.66, "hydrostatic_bulk_modulus_GPa": 42.6, "bulk_modulus_bounds_GPa": [42.6, 43.4], "shear_modulus_bounds_GPa": [27.5, 30.8], "universal_anisotropy_index": 0.61, "bulk_over_shear_modulus": 1.48, "young_moduli_along_x_y_z_GPa": [90.8, 94.4, 84.3], "linear_compressibilities_along_x_y_z_per_TPa": [8.21, 6.02, 9.25], "longitudinal_sound_speed_km_per_s": 4.72, "transverse_sound_speed_km_per_s": 2.82, "mean_sound_speed_km_per_s": 3.12, "debye_temperature_K": 390, "minimum_lattice_thermal_conductivity_W_per_m_K": 1.0}, "structure": {"cell": {"a": 11.859, "b": 6.967, "c": 20.259, "beta": 103.81}, "sites": [["Rb", "4a", 0, 0.1672, 0], ["Rb", "4a", 0.0909, 0.2667, 0.1846], ["Rb", "4a", 0.2912, 0.2555, 0.7386], ["Rb", "4a", 0.3025, 0.2418, 0.9224], ["Ge", "4a", 0.1242, 0.2726, 0.3823], ["Ge", "4a", 0.1853, 0.3453, 0.541], ["Ge", "4a", 0.4714, 0.2763, 0.2129], ["B", "4a", 0.0281, 0.0949, 0.8427], ["B", "4a", 0.2906, 0.3164, 0.1003], ["B", "4a", 0.3223, 0.3064, 0.3345], ["B", "4a", 0.3296, 0.025, 0.5858], ["B", "4a", 0.4698, 0.0677, 0.3283], ["B", "4a", 0.4785, 0.2234, 0.0805], ["O", "4a", 0.0428, 0.0549, 0.773], ["O", "4a", 0.0487, 0.2431, 0.531], ["O", "4a", 0.0515, 0.2466, 0.6507], ["O", "4a", 0.0521, 0.292, 0.8634], ["O", "4a", 0.1075, 0.0271, 0.3918], ["O", "4a", 0.1847, 0.4254, 0.0732], ["O", "4a", 0.2066, 0.3589, 0.3264], ["O", "4a", 0.2161, 0.3501, 0.4599], ["O", "4a", 0.2518, 0.1101, 0.094], ["O", "4a", 0.3045, 0.2192, 0.591], ["O", "4a", 0.3314, 0.3612, 0.1745], ["O", "4a", 0.349, 0.1178, 0.3324], ["O", "4a", 0.3798, 0.3508, 0.0642], ["O", "4a", 0.4025, 0.4504, 0.3429], ["O", "4a", 0.4364, 0.0175, 0.0758], ["O", "4a", 0.4695, 0.0543, 0.254], ["O", "4a", 0.4884, 0.1241, 0.8579]], "relaxed_in": "r²SCAN", "starting_structure": "a calculated one from the Materials Project"}, "ground_state": {"method": "r²SCAN", "program": "dft", "energy_above_hull_meV_per_atom": 0, "magnetic_order": "none"}, "run_times": {"this_property": ["r²SCAN relaxation in a fixed cell for the elastic constants, 9 runs (60 atoms, 30 k-points): from 50 s to 4.1 min (both of those: 7 steps) on 16 vCPUs, summing to 23 min."]}}